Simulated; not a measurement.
{"formula": "Ac2Fe2Ge2C", "space_group": "C2/m", "property": "magnetic ground state among collinear orders", "method": {"name": "r²SCAN", "program": "dft", "known_error": "On metals of V to Ni other than oxides and halides in our tests, it told rightly whether a magnet has a net moment or is an antiferromagnet in 82 of 96, made strong magnets' net moments 14% too large on average, and gave moments to 13 of 22 that have no magnetic order."}, "notes": ["The moments are spins alone, and a site's is that within a sphere whose radius is about 0.4 of its atom's shortest bond.", "The values with spin–orbit coupling rest on a further run, with no atom moved and the spins started along c. All the others leave it out.", "r²SCAN puts the magnetic metals Cr, Fe and Co too low in energy beside many of their compounds, so one that has been made can seem unstable, most of all where that element is among its competing phases.", "Plain r²SCAN's moments in the antiferromagnetic metals that we tested were about right where the measured ones are large, but 1 to 2 μB too high where those are about 2 μB or less. Plain r²SCAN also gives moments, small or large, to many metals that have no magnetic order."], "caution": "Some of these results are doubtful; see the notes after them.", "structure": {"cell": {"a": 11.694, "b": 4.233, "c": 7.466, "beta": 127.91}, "sites": [["Ac", "4i", 0.4467, 0, 0.7025], ["Fe", "4i", 0.1834, 0, 0.0834], ["Ge", "4i", 0.191, 0, 0.7569], ["C", "2a", 0, 0, 0]], "relaxed_in": "r²SCAN", "starting_structure": "a calculated one from the Alexandria database"}, "values": {"magnetic_order": "antiferromagnetic", "kind_of_order_is_decided_in_this_method": true, "net_moment_μB_per_formula_unit": 0.0, "site_moments_μB": {"Fe": [2.14, -2.14]}, "with_spin_orbit": {"sizes_of_spin_moments_μB": {"Fe": 2.14}}, "without_it_on_the_same_k_points": {"sizes_of_spin_moments_μB": {"Fe": 2.15}}, "list_of_orders": [{"order": "the ground state's order (spins opposed in half of the Fe–Fe pairs at 3.29 Å, all at 3.66 Å and none at 6.08 Å)", "energy_meV_per_magnetic_atom": -328}, {"order": "spins opposed in half of the Fe–Fe pairs at 3.29 Å, all at 3.66 Å and all at 6.08 Å", "energy_meV_per_magnetic_atom": -311}, {"order": "spins opposed in all of the Fe–Fe pairs at 3.29 Å, all at 3.66 Å and all at 6.08 Å", "energy_meV_per_magnetic_atom": -271}, {"order": "spins opposed in none of the Fe–Fe pairs at 3.29 Å, all at 3.66 Å and all at 6.08 Å", "energy_meV_per_magnetic_atom": -214}, {"order": "parallel spins (1.6 μB on Fe)", "energy_meV_per_magnetic_atom": 0}]}, "ground_state": {"method": "r²SCAN", "program": "dft", "energy_above_hull_meV_per_atom": 34}, "notes_on_the_results": {"notes": ["By their coarse meshes of k-points, the list's energies can be several meV off.", "Spins are opposed in half of the Fe–Fe pairs at 3.29 Å and in all at 3.66 Å. The spins form (110) layers 1.4 to 2.4 Å apart, two up and two down.", "This is the lowest state found from 29 collinear starts. The list's distances and energies, per Fe, are from rougher runs with fewer k-points, on one structure close to the final one. With the two compared states relaxed and with the full k-points, this state lies 290 meV per Fe below parallel spins. The list leaves out further states, from −210 up.", "In its magnetic order, a distortion strains the crystal by up to 0.5% and shifts atoms by up to 0.04 Å, which is averaged out in the structure that is given."]}}